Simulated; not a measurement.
{"what": "the O 1s and In 3d XPS lines at a defect", "defect": "a vacancy of Ga", "passivant": "3 H", "place": "3.0 Å into the amorphous InGa₃Zn₂O₈ from interface 1, amorphous InGa₃Zn₂O₈ under amorphous HfO₂", "stack": "amorphous HfO₂ on amorphous InGa₃Zn₂O₈", "model": "The clean cell has 260 atoms and is 11.0 × 11.0 Å in the plane. It repeats 14 Å of amorphous InGa₃Zn₂O₈ and 12 Å of amorphous HfO₂, with no vacuum. The periodic stack has 14 Å of amorphous InGa₃Zn₂O₈ and 12 Å of amorphous HfO₂, with two abrupt interfaces and no hydrogen. Both glasses were melted and quenched together, with walls to keep their cations from mixing, on the learned potential NEP89, and then annealed on the learned potential PET-MAD, while a restraint kept the layers from polarising along the normal. This one was chosen from 8 that r²SCAN relaxed, by their energies, gaps, built-in fields and odd coordinations. It was quenched as InGaZnO₄, and Ga then replaced half of the In, evenly in depth and on the sites with fewer neighbours. r²SCAN aged it by keeping whichever of 601 local disturbances lowered it, and relaxed its atoms and its period at a fixed area. The glass rearranged on that replacement, with atoms moving by up to 2.3 Å, so a site may have other neighbours than in the InGaZnO₄ stack. It is one model of many possible local structures.", "method": "XPS binding energies by ΔSCF in VASP 6.6.1, with plane waves to 420 eV and PAW potentials, in the screened hybrid HSE06, the meta-GGA r²SCAN and the GGA PBEsol, each self-consistent. A binding energy is the total energy with one core electron taken from one atom, less the ground state's, with the atoms held. The valence electrons relax about the hole. The hole is spherical and has no spin, and the other core electrons are frozen, so there are no multiplets, spin–orbit splittings, satellites or widths. The structures were relaxed beforehand in our DFT code's HSE06. The runs have the one k-point (¼, ¼, ¼). The electron leaves the cell, and the hole's periodic images are removed by this study's own solution of Komsa and Pasquarello's model, with the layers' calculated optical permittivities. That leaves a lone hole at its nearest interface, with the thick layer on each side going on for ever, and with any layer of under 8.5 Å between them as it is. No layer has free carriers. The defect has the lowest form that a search found near its site, from starts that were built by rule or proposed by learned potentials. It's named as it was built, and its bonds show what it became. Only a few of the added and near atoms have a hole. Most near ones were picked for a bond to an added atom or for the largest change of their potential in our DFT code, so they aren't typical. Each charge has the spin that a search for lower electronic states found in our DFT code, and keeps it with the hole. Of the charges that stayed at the defect, those given are up to three that HSE06 has lowest as the Fermi level crosses the upper half of the gap of amorphous InGa₃Zn₂O₈, with the one at its top, and the neutral one of a bare O vacancy. None under −4 was tried, and those over +4 only for some impurities and added protons. The defect's own images are removed by that model too, with static permittivities, and its cell is lined up with the clean stack at the far atoms. The PAW files are Ga_d, H, Hf_sv_GW, In_d, O and Zn. VASP's warning from BRMIX comes once, as a charged cell's run starts from neutral atoms' densities, and is harmless there. Where mixing didn't settle, a run went on by direct minimisation, and any error from FEXCP is that first try's.", "known_errors": "Against measurements, this study's HSE06 values (r²SCAN's at metals) were off on average by 0.32 eV (28.4%) in 55 shifts of atoms at interfaces or defects (with the right sign in 50 of the 51 of 0.3 eV or more), 0.33 eV (12.1%) in 16 shifts between layers (with the right sign in 16 of the 16 of 0.3 eV or more) and 0.42 eV (42% of a typical shift of 1 eV) in 38 lines counted from another element's or from a metal's Fermi level. Our marks are 25% with nine right signs in ten for each of the first two groups, and 0.5 eV for the third. By those, the first misses. Without GeO₂'s values, whose miss led us to change Ge's PAW file, the first group was 0.29 eV (26.6%) off, and the first misses. 49 more measured values have no calculated one. A measured peak's assignment to a bonding is itself often inferred, and some were measured on another shell, as Ga's and Ge's 3d. Of the shifts in the first two groups, O's 12 were 0.50 eV (32.1%) off; In's 2 were 0.20 eV (41%) off, too small. As a test of the frozen core, HSE06's shifts between gas molecules were set against all-electron ΔSCF in PySCF: O 1s was, on average over 15 shifts, 0.02 eV (1%) off; In 3d was, in one shift, within 0.01 eV (1%). In r²SCAN, a cell of twice the area moved six shifts in three clean stacks by up to 0.04 eV (4% of a shift of 1 eV), and a 4 × 4 mesh of k-points by up to 0.01. A shift between two layers includes this model's interface dipole. Its error can only be judged from the band offsets, which have the functional's own error too. Over this study's defects the size checks average 0.02, 0.03 and 0.07 eV at charges 0, ±1 and ±2 (about 9, 3 and 6% of the initial-state changes), though far-reaching forms have none. At ±3 and ±4, where few have one, the correction for the defect's images averages 0.4 eV (25%). No higher charge has one, so those are the least sure. ", "notes": ["With the defect in charge +3, O227 lies 1.6 Å from its own site in the clean stack; In23 lies 3.8 Å from its own site in the clean stack; 58 bonds beyond the defect's own atoms have formed or broken, so the changes include a rearrangement of the stack; the far atoms' levels scatter by up to 0.17 eV about the model of its charge (17% of a shift of 1 eV), so the correction and line-up that all its values share are less sure.", "An unpaired electron splits the lines of the atoms that it lies on, and the values are of the mean.", "No value is given where the hole pulls an empty level under the filled ones, and draws electrons into it, which sudden photoemission need not do. That is so in PBEsol for O237 in charge +3, and in r²SCAN and PBEsol for O227 in charge +3 and In23 in charge +3.", "No value is given where it wasn't run, as r²SCAN's hole had drawn electrons into an empty level. That is so in HSE06 for O227 in charge +3."], "conventions": "A shift is positive where the binding energy is higher, and counts from a layer's mean line in the clean stack: O 1s and In 3d from that of the amorphous InGa₃Zn₂O₈ and O 1s from that of the amorphous HfO₂. A mean line is that of the layer's regular inner atoms, with their mean initial state and the mean screening of up to three of them. A shift's initial-state part is that of the core's Kohn–Sham level in the ground state, and its final-state part is the rest, which comes from how the hole is screened. Where both layers have an element, each atom's shift counts from the layer in which it lies. No shift between the two layers is given, since this model's interface dipole is probably far from a real stack's. Each binding energy is calculated as a difference from the same line in a gas, and put on an absolute scale by the measured O 1s at 539.9 eV in H₂O (as given in Huang, J. Chem. Theory Comput., 20, 7990, 2024). A shift uses no measured value. The valence edge of amorphous InGa₃Zn₂O₈ is its bulk's, at the layer's middle in the clean stack, in each functional's own bands, and a crystal's includes spin–orbit coupling. Its distance from this cell's last filled level is our DFT code's, with r²SCAN's for PBEsol. A measurement from the Fermi level is higher by that level's height over the edge. An IAO charge is an atom's charge in our DFT code's intrinsic atomic orbitals, in HSE06, without the hole. Atoms keep their numbers in the clean stack. A depth counts from the plane that divides two layers, which an interface's own atoms can lie on either side of. Interface 1 is amorphous InGa₃Zn₂O₈ under amorphous HfO₂. Interface 2 is amorphous InGa₃Zn₂O₈ over amorphous HfO₂. Added atoms follow the last. A change is an atom's binding energy with the defect, less its own in the clean stack. Places in Å count from the defect's centre, with z across the layers. In the model of the images the defect is three Gaussian charges of either sign, at that centre and 4 Å above and below it, which add up to its own and are fitted to the far atoms' levels.", "mean_lines_of_the_clean_stack": [{"line": "In 3d", "layer": "amorphous InGa₃Zn₂O₈", "inner_atoms": 5, "of_which_a_hole_counts_in_the_mean": 3, "shift_eV": "the zero", "In 3d binding energy from the valence edge of amorphous InGa₃Zn₂O₈, less that of gaseous InCl₃ from the vacuum, eV": {"HSE06": -11.18, "r²SCAN": -10.41, "PBEsol": -10.19}, "standard_deviation_of_their_initial_state_shifts_in_PBEsol_eV": 0.11, "slope_of_the_layer's_initial_state_shifts_along_z_in_PBEsol_eV_per_nm": 0.4, "part of the line that is screening by the other layers, in the continuum model, eV": -0.01}, {"line": "O 1s", "layer": "amorphous InGa₃Zn₂O₈", "inner_atoms": 45, "of_which_a_hole_counts_in_the_mean": 3, "shift_eV": "the zero", "O 1s binding energy from the valence edge of amorphous InGa₃Zn₂O₈, eV": {"HSE06": 528.02, "r²SCAN": 528.84, "PBEsol": 529.15}, "standard_deviation_of_their_initial_state_shifts_in_PBEsol_eV": 0.37, "slope_of_the_layer's_initial_state_shifts_along_z_in_PBEsol_eV_per_nm": 0.4, "part of the line that is screening by the other layers, in the continuum model, eV": -0.01}, {"line": "O 1s", "layer": "amorphous HfO₂", "inner_atoms": 43, "of_which_a_hole_counts_in_the_mean": 3, "shift_eV": "the zero", "standard_deviation_of_their_initial_state_shifts_in_PBEsol_eV": 0.21, "slope_of_the_layer's_initial_state_shifts_along_z_in_PBEsol_eV_per_nm": 0.06, "part of the line that is screening by the other layers, in the continuum model, eV": 0.01}], "the_same_atoms_in_the_clean_stack": [{"atom": "O237", "place": "0.2 Å into the amorphous InGa₃Zn₂O₈ from interface 1", "bonds_angstrom": {"Ga15": 1.899, "Zn57": 2.01, "Hf144": 2.05}, "bond_angles_degrees": [99, 100, 159], "iao_charge": -0.95, "O 1s shift, eV": {"HSE06": -0.76, "r²SCAN": -0.73, "PBEsol": -0.69}, "parts_of_PBEsol's_shift_eV": {"initial_state": -0.66, "final_state": -0.03}}, {"atom": "O212", "place": "2.0 Å into the amorphous InGa₃Zn₂O₈ from interface 1", "bonds_angstrom": {"Ga12": 1.827, "Ga2": 1.961, "Hf144": 2.206, "In23": 2.31}, "iao_charge": -0.77, "O 1s shift, eV": {"HSE06": -0.01, "r²SCAN": -0.02, "PBEsol": 0.0}, "parts_of_PBEsol's_shift_eV": {"initial_state": -0.07, "final_state": 0.07}}, {"atom": "O227", "place": "2.5 Å into the amorphous InGa₃Zn₂O₈ from interface 1", "bonds_angstrom": {"Ga12": 1.79, "Ga21": 2.027, "In26": 2.08}, "bond_angles_degrees": [98, 120, 133], "iao_charge": -0.8, "O 1s shift, eV": {"HSE06": -0.48, "r²SCAN": -0.47, "PBEsol": -0.48}, "parts_of_PBEsol's_shift_eV": {"initial_state": -0.53, "final_state": 0.05}}, {"atom": "In23", "place": "1.6 Å into the amorphous InGa₃Zn₂O₈ from interface 1", "bonds_angstrom": {"O259": 2.135, "O113": 2.143, "O114": 2.229, "O90": 2.234, "O212": 2.31, "O196": 2.369, "O91": 2.444}, "iao_charge": 1.18, "In 3d shift, eV": {"HSE06": 0.03, "r²SCAN": 0.05, "PBEsol": -0.01}, "parts_of_PBEsol's_shift_eV": {"initial_state": 0.08, "final_state": -0.09}}], "with_the_defect": [{"charge": "+3", "net_spin_moment_mu_B": 1, "hirshfeld_spins_in_dft's_HSE06": {"O85": 0.48, "O227": 0.47}, "Fermi levels at which our DFT code's HSE06 has it lowest of the charges that stayed at the defect, in eV over the valence edge of amorphous InGa₃Zn₂O₈ where that layer comes nearest, in a gap of 2.86 eV": [0.0, 1.59], "place": "2.4 Å into the amorphous InGa₃Zn₂O₈ from interface 1", "new_bonds_angstrom": {"Ga11–O195": 2.27, "Ga15–O76": 1.83, "Ga21–O104": 1.93, "Ga21–O114": 1.99, "Ga22–O245": 2.16, "In23–O82": 2.23, "In23–O112": 2.18, "In23–O227": 2.21, "In23–O237": 2.13, "In26–O196": 2.33, "In32–O233": 2.27, "Ga33–O197": 1.91, "Ga33–O259": 1.91, "Zn41–O195": 2.26, "Zn41–O213": 2.17, "Zn41–O251": 2.15, "Zn42–O69": 2.15, "Zn51–O113": 1.93, "Zn54–O96": 2.08, "Zn55–O213": 1.99, "Zn57–O117": 1.95, "Zn58–O63": 2.26, "Zn58–O90": 2.05, "Zn60–O85": 2.13, "O85–O227": 1.29, "O136–Hf147": 2.4, "O137–Hf174": 2.19, "Hf171–O255": 2.43, "Hf172–O223": 2.78, "Hf173–O214": 2.18, "Hf178–O242": 2.11, "O196–H263": 0.97, "O209–H262": 0.97, "O237–H261": 0.97}, "broken_bonds_angstrom": {"Ga2–O91": 3.31, "Ga2–O195": 3.25, "Ga6–O93": 2.68, "Ga8–O211": 3.34, "Ga15–O237": 3.68, "Ga20–O197": 4.46, "Ga21–O85": 2.64, "Ga21–O227": 3.12, "In23–O90": 4.66, "In23–O91": 4.68, "In23–O113": 3.64, "In23–O114": 5.92, "In23–O259": 5.04, "In25–O116": 2.95, "In26–O227": 2.68, "In28–O132": 2.72, "Ga29–O251": 2.9, "Ga33–O213": 4.33, "Zn41–O76": 2.89, "Zn41–O85": 3.31, "Zn42–O112": 4.08, "Zn43–O69": 3.29, "Zn50–O96": 2.53, "Zn51–O196": 3.61, "Zn54–O234": 2.56, "Zn55–O182": 3.15, "Zn57–O85": 3.78, "Zn58–O82": 3.57, "Zn59–O209": 3.98, "Zn60–O72": 3.11, "O129–Hf179": 2.95, "O137–Hf170": 3.1, "O140–Hf179": 2.94, "Hf144–O195": 4.02, "Hf172–O242": 3.64}, "atoms_with_a_hole": [{"atom": "O237", "which": "bonded to the added H", "place": "0.1 Å into the amorphous InGa₃Zn₂O₈ from interface 1", "bonds_angstrom": {"H261": 0.968, "Zn57": 2.005, "In23": 2.132, "Hf144": 2.374}, "iao_charge": -0.87, "O 1s shift, eV": {"HSE06": 2.16, "r²SCAN": 2.12}, "change_eV": {"HSE06": 2.92, "r²SCAN": 2.84}}, {"atom": "O212", "which": "2.1 Å from the defect's centre", "place": "1.8 Å into the amorphous InGa₃Zn₂O₈ from interface 1", "bonds_angstrom": {"Ga2": 1.861, "Hf144": 2.075, "In23": 2.116}, "bond_angles_degrees": [104, 122, 133], "iao_charge": -0.77, "O 1s shift, eV": {"HSE06": 0.87, "r²SCAN": 0.84, "PBEsol": 0.79}, "parts_of_PBEsol's_shift_eV": {"initial_state": 0.77, "final_state": 0.02}, "change_eV": {"HSE06": 0.88, "r²SCAN": 0.86, "PBEsol": 0.78}, "parts_of_PBEsol's_change_eV": {"initial_state": 0.84, "final_state": -0.06}}, {"atom": "O227", "which": "2.9 Å from the defect's centre", "place": "2.0 Å into the amorphous InGa₃Zn₂O₈ from interface 1", "bonds_angstrom": {"O85": 1.294, "In23": 2.215}, "bond_angles_degrees": [121], "iao_charge": -0.21}, {"atom": "In23", "which": "1.2 Å from the defect's centre", "place": "2.2 Å into the amorphous InGa₃Zn₂O₈ from interface 1", "bonds_angstrom": {"O212": 2.116, "O196": 2.121, "O237": 2.132, "O112": 2.175, "O227": 2.215, "O82": 2.227}, "iao_charge": 1.26, "In 3d shift, eV": {"HSE06": 1.01}, "change_eV": {"HSE06": 0.98}}], "near_atoms_angstrom": {"In23": [0.4, 1.1, 0.14], "O196": [-1.13, 0.07, -0.9], "H263": [-0.88, 0.56, -1.69], "O212": [2.01, -0.19, 0.61], "H262": [-0.04, -2.39, -0.41], "O237": [0.28, 1.13, 2.27], "O112": [0.73, 1.54, -1.97], "O227": [-1.24, 2.57, 0.34], "O209": [-0.9, -2.8, -0.5], "Hf144": [1.58, -0.84, 2.53], "H261": [0.87, 1.76, 2.7], "O82": [1.61, 2.94, 0.43], "In34": [-1.72, -1.82, -2.34], "Zn51": [-1.77, -2.56, 1.5], "In26": [-3.15, 1.23, -0.97], "Ga8": [0.39, 0.79, -3.66], "Zn57": [-1.13, 0.62, 3.6], "O119": [-1.17, -0.32, -3.77], "O211": [-2.31, 2.42, -2.57], "O193": [0.5, -0.38, 4.36], "Zn60": [0.79, 4.19, 1.76], "Ga33": [-0.53, -4.75, -0.07], "O182": [3.18, 2.52, 2.96], "O190": [1.41, 2.01, 5.34]}, "PBEsol's initial-state changes of the near atoms' lines, with no hole, eV": {"In23 3d": 0.78, "O196 1s": 0.84, "O212 1s": 0.84, "O237 1s": 1.9, "O112 1s": -0.17, "O227 1s": 3.34, "O209 1s": 2.05, "Hf144 4f": 0.54, "O82 1s": 0.73, "In34 3d": 1.04, "Zn51 2p": 0.22, "In26 3d": 0.46, "Ga8 2p": 0.18, "Zn57 2p": 0.43, "O119 1s": 0.55, "O211 1s": 0.13, "O193 1s": 0.43, "Zn60 2p": 0.53, "Ga33 2p": 0.5, "O182 1s": -0.31, "O190 1s": 0.45}}, {"charge": "0", "net_spin_moment_mu_B": 0, "Fermi levels at which our DFT code's HSE06 has it lowest of the charges that stayed at the defect, in eV over the valence edge of amorphous InGa₃Zn₂O₈ where that layer comes nearest, in a gap of 2.86 eV": [1.6, 2.86], "place": "2.5 Å into the amorphous InGa₃Zn₂O₈ from interface 1", "new_bonds_angstrom": {"O196–H263": 1.0, "O212–H261": 0.97, "O227–H262": 0.97}, "broken_bonds_angstrom": {"Ga21–O227": 2.51}, "atoms_with_a_hole": [{"atom": "O237", "which": "3.1 Å from the defect's centre", "place": "0.2 Å into the amorphous InGa₃Zn₂O₈ from interface 1", "bonds_angstrom": {"Ga15": 1.899, "Zn57": 1.988, "Hf144": 2.03}, "bond_angles_degrees": [100, 100, 157], "iao_charge": -0.95, "O 1s shift, eV": {"HSE06": -0.69, "r²SCAN": -0.65, "PBEsol": -0.62}, "parts_of_PBEsol's_shift_eV": {"initial_state": -0.64, "final_state": 0.02}, "change_eV": {"HSE06": 0.07, "r²SCAN": 0.07, "PBEsol": 0.08}, "parts_of_PBEsol's_change_eV": {"initial_state": 0.02, "final_state": 0.06}}, {"atom": "O212", "which": "bonded to the added H", "place": "2.0 Å into the amorphous InGa₃Zn₂O₈ from interface 1", "bonds_angstrom": {"H261": 0.967, "Ga2": 1.953, "Hf144": 2.246, "In23": 2.293}, "iao_charge": -0.72, "O 1s shift, eV": {"HSE06": 1.13, "r²SCAN": 1.13, "PBEsol": 1.02}, "parts_of_PBEsol's_shift_eV": {"initial_state": 0.31, "final_state": 0.71}, "change_eV": {"HSE06": 1.14, "r²SCAN": 1.15, "PBEsol": 1.02}, "parts_of_PBEsol's_change_eV": {"initial_state": 0.39, "final_state": 0.63}}, {"atom": "O227", "which": "bonded to the added H", "place": "2.6 Å into the amorphous InGa₃Zn₂O₈ from interface 1", "bonds_angstrom": {"H262": 0.968, "In26": 2.089}, "bond_angles_degrees": [106], "iao_charge": -0.8, "O 1s shift, eV": {"HSE06": 0.29, "r²SCAN": 0.31, "PBEsol": 0.22}, "parts_of_PBEsol's_shift_eV": {"initial_state": -0.37, "final_state": 0.59}, "change_eV": {"HSE06": 0.77, "r²SCAN": 0.79, "PBEsol": 0.69}, "parts_of_PBEsol's_change_eV": {"initial_state": 0.15, "final_state": 0.54}}, {"atom": "In23", "which": "3.0 Å from the defect's centre", "place": "1.7 Å into the amorphous InGa₃Zn₂O₈ from interface 1", "bonds_angstrom": {"O113": 2.138, "O259": 2.143, "O196": 2.252, "O90": 2.257, "O114": 2.274, "O212": 2.293, "O91": 2.495}, "iao_charge": 1.19, "In 3d shift, eV": {"HSE06": 0.12, "r²SCAN": 0.14, "PBEsol": 0.08}, "parts_of_PBEsol's_shift_eV": {"initial_state": 0.13, "final_state": -0.05}, "change_eV": {"HSE06": 0.09, "r²SCAN": 0.09, "PBEsol": 0.09}, "parts_of_PBEsol's_change_eV": {"initial_state": 0.05, "final_state": 0.04}}], "near_atoms_angstrom": {"H263": [-0.49, -0.77, -0.42], "O227": [-1.03, 0.67, -0.04], "H261": [1.37, 0.1, -0.07], "H262": [-1.21, 0.65, 0.91], "O196": [-0.43, -1.76, -0.59], "O212": [1.8, -0.5, 0.55], "O112": [1.06, 1.12, -2.01], "In23": [1.01, -2.63, 0.9], "O237": [1.4, 1.59, 2.32], "In26": [-2.9, 0.79, -0.97], "Zn51": [-2.11, -2.44, 0.44], "Ga20": [1.47, 2.73, -1.17], "O85": [-1.56, 2.16, 2.07], "Ga21": [-1.27, 3.1, 0.57], "Hf144": [2.06, -0.28, 2.77], "In34": [-1.56, -2.25, -2.44], "O218": [3.11, 2.01, -0.49], "O95": [-3.24, -1.24, -1.56], "Zn42": [2.63, 0.09, -2.76], "Ga2": [3.65, -1.05, 0.3], "Zn57": [-0.24, 1.68, 3.44], "O191": [-4.12, 0.83, 0.73], "Zn41": [-3.52, 2.21, 2.06]}, "PBEsol's initial-state changes of the near atoms' lines, with no hole, eV": {"O227 1s": 0.15, "O196 1s": 0.11, "O212 1s": 0.39, "O112 1s": -1.07, "In23 3d": 0.05, "O237 1s": 0.02, "In26 3d": -0.06, "Zn51 2p": 0.05, "Ga20 2p": -0.31, "O85 1s": 0.51, "Ga21 2p": 0.32, "Hf144 4f": 0.03, "In34 3d": 0.08, "O218 1s": -0.06, "O95 1s": -0.05, "Zn42 2p": -0.39, "Ga2 2p": -0.02, "Zn57 2p": 0.14, "O191 1s": 0.01, "Zn41 2p": 0.13}}], "agreement_of_the_functionals_on_the_changes": {"margin": 0.1, "all methods": {"on_each_atom's_sign": {"agree": 4, "disagree": 0, "too_close_to_tell": 2}, "on_each_pair's_order": {"agree": 13, "disagree": 0, "too_close_to_tell": 2}}, "r²SCAN against HSE06": {"on_each_atom's_sign": {"agree": 4, "disagree": 0, "too_close_to_tell": 2}, "on_each_pair's_order": {"agree": 13, "disagree": 0, "too_close_to_tell": 2}, "mean_difference": -0.0117, "mean_absolute_difference_as_percent_of_the_mean_size": 2.2, "mean_absolute_difference_in_changes_between_atoms_as_percent_of_their_mean_size": 3.4}, "PBEsol against HSE06": {"on_each_atom's_sign": {"agree": 3, "disagree": 0, "too_close_to_tell": 2}, "on_each_pair's_order": {"agree": 8, "disagree": 0, "too_close_to_tell": 2}, "mean_difference": -0.058, "mean_absolute_difference_as_percent_of_the_mean_size": 10.5, "mean_absolute_difference_in_changes_between_atoms_as_percent_of_their_mean_size": 12.3}}, "median minutes for one hole on 32 CPUs, with each functional starting from the last one's orbitals": {"PBEsol": 10.9, "r²SCAN": 10.2, "HSE06": 101.0}, "run_times": ["single points of the ground state in VASP, in PBEsol, then r²SCAN, then HSE06, 3 runs (260 to 262 atoms): 9,254 to 16,258 s each on 32 vCPUs (AMD EPYC).", "single points with a core hole in VASP, in PBEsol, then r²SCAN, then HSE06, 20 runs (260 to 262 atoms): 5,247 to 17,464 s each on 32 vCPUs (AMD EPYC, Intel Xeon).", "single points with a core hole in VASP, in PBEsol, then r²SCAN (262 atoms): 5,732 s on 32 vCPUs (AMD EPYC)."]}